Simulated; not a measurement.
{"step": "MoO2(NH3)Cl2* → MoO2Cl2* + NH3*", "face": "β-Mo₂N(001)", "about": "Part of a network of reactions for the thermal atomic layer deposition of Mo2N on itself. The slab was cut from the crystal at rev-vdW-DF2's lattice (a = 4.244, c = 7.987 Å), and is 10.3 Å thick, with its lowest 67% of atoms held and Mo and N outermost. In rev-vdW-DF2 it had the lowest surface energy of 12 endings with the film's own formula, of 8 low-index faces that aren't polar, each in its smallest cell. In rev-vdW-DF2's tests of this slab with Cl, CO and an adatom, a finer k-mesh than the energies' moved an energy of adsorption by up to 0.03 eV (1.3%), a wider cell (where the site was the same) by 0.01 eV (0.4%), and more held layers by 0.01 eV (0.6%), where the percentages are of those energies' mean size. In rev-vdW-DF2 3.5% of the bulk crystal's phonon modes are imaginary, down to 125i cm⁻¹, so it may distort, though this slab didn't. By that functional's static energies this ending would take up more N wherever the film is stable, so a lone fragment here binds to a face that would probably be partly covered. Vibrations are taken on a rigid slab, so by the reduced mass the stretch of a bond to one of its N, other than H's, can be a quarter or more too low. The film is taken to be this form of the crystal, though it may grow in another, or be amorphous.", "method": "Plane-wave PAW DFT in our DFT code. rev-vdW-DF2 made the structures and vibrations, from starts that learned potentials proposed, and r²SCAN+rVV10, optB88-vdW and RPBE are single points on those structures. optB88-vdW is close kin to rev-vdW-DF2, so their agreement shows little, and RPBE has no dispersion, so it binds large fragments too weakly. A star marks what is adsorbed. Each fragment is alone in its cell on a clean face, where a film that grows is crowded and rough. Energies are electronic, with no zero-point energy unless they say so. The slab is Mo72N36, with its lowest 72 atoms held, in a cell of 1.08 nm² by 32.5 Å, with a dipole correction. Its k-mesh is 2×2 shifted for structures and 3×3 shifted for energies, which are extrapolated from a Gaussian smearing of 0.2 eV. Each energy had a search for lower electronic states. rev-vdW-DF2's also tested for a magnet, and the other methods have spin only where it found one. Wavenumbers are with the slab held still, so by the reduced mass the stretch of a bond to one of its atoms is too low, by up to about half where that atom is much the lighter. Reactants and products are each at their lowest found, and apart, from runs that aren't among those timed here. For a metal complex that any cycle doses, a whole silane, H2, O2, O3 and N2O, that is only among the forms in which it lands from the gas. Atoms count as bonded within 1.22 times the sum of their covalent radii plus 0.1 Å, and hollows of different stacking aren't told apart.", "search": "The learned potential PET-MAD began 18 scans and 40 guesses with the bonds half made, and refined the lowest, which it also tried at 24 other places. Another learned potential climbed from 32 copies of the lowest tops. DFT tried 2 of the lowest paths, and a lower one may exist. Moves between sites and conformers are taken to be faster than the step. One calculator jumped between all these structures, which is the likely cause of any warning on its trajectory's energy.", "known_errors": ["Against 15 barriers of small molecules on Ru, Rh, Ir and NiAl, derived from measurements (three are those of functionals that match molecular beams, one of them RPBE), the mean absolute error was 0.41 eV (46% of the mean size) in rev-vdW-DF2, 0.50 (55%) in r²SCAN+rVV10, 0.35 (39%) in optB88-vdW and 0.16 (18%) in RPBE. On average rev-vdW-DF2 put the 7 from the gas 0.56 eV (77%) too low, the 5 splittings on the surface 0.29 eV (31%) too low and the 3 recombinations 0.28 eV (22%) too high. In rev-vdW-DF2, 29 differences between them of over 0.2 eV (0.87 on average) were 58% off, and 86% had the right sign. So rev-vdW-DF2 missed our pass mark (0.2 eV and 25%, with differences under 50% off and 85% right in sign). RPBE met it. Trends between faces are barely tested. No measured case had a halogen, a precursor or a large ligand, or was on Mo or a silicide.", "In all 26 whole reactions that were checked against tabulated enthalpies (of metal halides, carbonyls and RuO₄), all four methods put the way from the gaseous precursor to the film too far uphill, by a mean 1.6 to 1.9 eV a molecule (47% to 57% of the mean size). Their spread doesn't show this error, and how it's shared among the steps is unknown.", "A random 162 steps were searched again on PET-MAD alone, about three times as hard and from another seed. In rev-vdW-DF2 its top was over 0.1 eV lower (about 14% of a typical barrier) in 24, and that much higher in 11. Only 10 of the lower ones were converged saddles that lead to the products, and those were at most 0.5 eV lower.", "As a test of the program alone, VASP made r²SCAN+rVV10 single points on the same structures for 1099 steps of smaller fragments without spin. Its barriers differed from our DFT code's by a mean 0.004 eV (0.6% of their mean size), and by at most 0.03."], "outcome": "The top is a saddle that was converged on DFT's forces, with a negative curvature along its mode. DFT relaxations from its two sides gave the structures before and after it. Those could stop at 0.05 eV/Å, so either may be a shelf and no true minimum.", "top_above_the_reactants_eV": {"rev-vdW-DF2": 0.9, "r²SCAN+rVV10": 0.98, "optB88-vdW": 0.87, "RPBE": 0.7, "range": "0.28 eV, 32% of their mean size (0.11 eV without RPBE)"}, "reaction_energy_eV": {"rev-vdW-DF2": -0.17, "r²SCAN+rVV10": -0.11, "optB88-vdW": -0.16, "RPBE": -0.04, "range": "0.13 eV, 108% of their mean size (0.06 eV without RPBE)", "signs": "agree"}, "rates": {"about": "By transition-state theory, at kT/h over the highest in free energy of the top and the two sides, with no tunnelling, diffusion or count of equivalent paths. Where two fragments meet, a constant is per site, and is to be multiplied by both coverages. The adsorbate's atoms vibrate harmonically on a rigid slab, with imaginary modes and those under 50 cm⁻¹ raised to that, which understates the entropy of what is loosely bound.", "°C": [200, 300, 400], "forward": {"rev-vdW-DF2_zero_point_change_to_the_top_eV": -0.07, "rev-vdW-DF2_prefactor_over_the_top_at_300_°C_per_s": "3.7e+13", "log10_rate_constant_per_s": {"rev-vdW-DF2": [4.7, 6.3, 7.5], "r²SCAN+rVV10": [3.8, 5.6, 6.8], "optB88-vdW": [5.0, 6.5, 7.6], "RPBE": [6.8, 8.1, 9.0], "range": [3.0, 2.5, 2.2], "range_without_RPBE": [1.2, 0.9, 0.8]}}, "backward": {"rev-vdW-DF2_zero_point_change_to_the_top_eV": -0.06, "rev-vdW-DF2_prefactor_over_the_top_at_300_°C_per_s": "2.1e+13", "log10_rate_constant_per_s": {"rev-vdW-DF2": [2.6, 4.5, 5.9], "r²SCAN+rVV10": [2.3, 4.3, 5.7], "optB88-vdW": [2.9, 4.8, 6.1], "RPBE": [6.0, 7.4, 8.3], "range": [3.7, 3.1, 2.6], "range_without_RPBE": [0.6, 0.5, 0.4]}}}, "in_rev-vdW-DF2": {"apart": {"MoO2(NH3)Cl2*": "Mo to 4 Mo; Cl to 1 Mo (×2); O to 1 Mo (×2)", "MoO2Cl2*": "Mo to 4 Mo; Cl to 1 Mo (×2); O to 1 Mo (×2)", "NH3*": "N to 1 Mo"}, "along_the_path": {"before": {"eV_against_the_top_on_the_structures_mesh": -0.9, "parting_Mo1–N4_Å": 2.29, "bonded": "Mo to 4 Mo; Cl to 1 Mo (×2); O to 1 Mo (×2)"}, "top": {"eV_against_the_top_on_the_structures_mesh": 0.0, "parting_Mo1–N4_Å": 3.62, "bonded": "Mo to 4 Mo; Cl to 1 Mo (×2); O to 1 Mo (×2)"}, "after": {"eV_against_the_top_on_the_structures_mesh": -1.47, "parting_Mo1–N4_Å": 4.42, "bonded": "Mo to 4 Mo; Cl to 1 Mo (×2); N to 1 Mo; O to 1 Mo (×2)"}}, "at_the_top": {"bonds_to_the_slab_Å": {"Mo1–Mo(s)": [2.71, 2.77, 2.89, 2.98], "Cl2–Mo(s)": [2.47], "Cl3–Mo(s)": [2.47], "O8–Mo(s)": [1.97], "O9–Mo(s)": [1.99]}, "own_bonds_Å": {"Mo1–Cl2": 2.52, "Mo1–Cl3": 2.52, "N4–H5": 1.02, "N4–H6": 1.02, "N4–H7": 1.02, "Mo1–O8": 1.86, "Mo1–O9": 1.84}, "bader_charge_e": -1.56, "bader_charges_e": {"Mo1": 1.47, "Cl2": -0.57, "Cl3": -0.58, "N4": -1.03, "H5": 0.35, "H6": 0.34, "H7": 0.35, "O8": -0.95, "O9": -0.94}, "work_function_eV": {"clean": 4.15, "with_it": 4.92}, "d_band_centre_of_the_bonded_atoms_when_clean_eV": -0.3, "largest_move_of_a_slab_atom_Å": 0.13, "wavenumbers_cm-1": "60i 47 96 98 103 122 129 158 179 195 215 244 256 258 265 292 325 426 474 665 690 954 1592 1611 3354 3478 3496", "structure_Å": "Mo1 0.00 0.00 1.73; Cl2 1.68 1.81 2.22; Cl3 -1.64 1.84 2.25; N4 -0.05 -2.83 3.98; H5 0.76 -2.78 3.37; H6 -0.03 -3.71 4.49; H7 -0.88 -2.82 3.38; O8 1.41 -1.21 1.81; O9 -1.39 -1.21 1.74; Mo(s) 1.52 1.65 -0.24; Mo(s) -1.46 -1.29 -0.24; Mo(s) -1.40 1.64 -0.20; Mo(s) 1.48 -1.27 -0.16"}}, "doubts": ["Some of these results are doubtful; see the notes after them."], "notes_on_the_results": {"doubts": ["NH3* had the program's warning on its electronic state: density in vacuum.", "The minimum just after the top lies 0.43 eV below the products apart, so the way back from there is that much higher."]}, "run_times": ["a search for a fragment's poses with the learned potential PET-MAD (117 atoms): 1,621 s on 16 vCPUs (AMD EPYC).", "a search for a step's saddles with the learned potential PET-MAD (117 atoms): 2,575 s on 16 vCPUs (Intel Xeon).", "rev-vdW-DF2 search for a saddle and its ends in our DFT code, with the learned potential PET-MAD choosing the steps (117 atoms): 6,571 s on 16 vCPUs (Intel Xeon).", "rev-vdW-DF2 relaxation of a slab in our DFT code (108 atoms): 56 s on 16 vCPUs (AMD EPYC).", "rev-vdW-DF2 single point on a slab in our DFT code, with a search for lower electronic states, 3 runs (108 to 117 atoms): 53 to 848 s each on 16 vCPUs (AMD EPYC, Intel Xeon).", "r²SCAN+rVV10 single point on a slab in our DFT code, with a search for lower electronic states, 2 runs (108 to 117 atoms): 266 to 308 s each on 16 vCPUs (AMD EPYC).", "optB88-vdW single point on a slab in our DFT code, with a search for lower electronic states, 2 runs (108 to 117 atoms): 102 to 157 s each on 16 vCPUs (AMD EPYC, Intel Xeon).", "RPBE single point on a slab in our DFT code, with a search for lower electronic states, 2 runs (108 to 117 atoms): 153 to 160 s each on 16 vCPUs (AMD EPYC, Intel Xeon).", "searches for saddles and their ends with a learned potential, and not DFT (117 atoms): 43 s on one shared H100.", "rev-vdW-DF2 force constants of an adsorbate by finite differences in our DFT code, 2 runs (117 atoms): 1,036 to 1,968 s each on 16 vCPUs (AMD EPYC, Intel Xeon)."]}